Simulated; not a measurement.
{"formula": "KSmHP3O10", "space_group": "P-1", "property": "phonon spectrum", "method": {"name": "harmonic phonons by finite displacements in r²SCAN", "program": "Our DFT code for the forces and phonopy 4.13 for the interpolation, with our own scripts for the force constants and sums", "known_error": "In our tests of r²SCAN on insulators without moments, the highest optical frequency at Γ, without any longitudinal shift, was typically 1.3% from the measured one (91 crystals) and the entropy at 298 K 1.2% (62), with nine in ten within about 6 and 4%, but one soft polar mode was 30% too low."}, "notes": ["The force constants are from frozen waves at 8 distinct wavevectors, on a superlattice that is at least 13 Å across.", "The LO–TO splitting is from Born charges and ε∞ found by perturbation theory in our DFT code with r²SCAN.", "The optical frequencies at Γ are without the shift of the longitudinal modes.", "The sums over the modes are given whether or not the crystal survives to each temperature, and leave out anharmonicity and thermal expansion.", "The sums also lack the part of the 4f electrons that are held in the core.", "An instability between the calculated wavevectors could be missed, as could a weak one to a uniform strain.", "The Debye temperature is that of a Debye spectrum with the same mean frequency, and can lie far from the usual one, which rests on the sound waves.", "The dispersion's lines are in the reciprocal axes of the conventional cell, and run from Γ up to the wave that doubles the primitive cell. A point with * is interpolated, which is least sure for the lowest branches, and can make a real mode imaginary. At ζ = 0 the longitudinal modes have their shift for that direction. Only the lowest and the highest modes are listed, and … stands for the rest.", "Wavevectors q are in the reciprocal axes of the conventional cell.", "Our tests of these vibrations against measurement had no crystal with a partly filled 4f shell in the core.", "The remaining notes are on the crystal's structure and ground state.", "Sm is calculated as trivalent, with its 4f electrons held in the core, so their moment and levels are left out. Its PAW file is pslibrary's, regenerated with an added f projector that was set by agreement with VASP.", "Sm's empty 4f level may really lie below the conduction band, and narrow the gap.", "The gap in r²SCAN is usually too narrow, unless a real 4f level lies inside it."], "values": {"has_imaginary_modes": false, "highest_frequency_cm-1": 2866, "optical_frequencies_at_gamma_cm-1": [58, 61, 74, 87, 94, 100, 103, 106, 114, 119, 126, 133, 138, 139, 144, 146, 156, 160, 166, 175, 178, 183, 188, 190, 195, 199, 205, 220, 221, 225, 240, 251, 253, 278, 288, 308, 312, 326, 333, 344, 346, 370, 381, 381, 383, 422, 432, 480, 481, 500, 503, 508, 512, 521, 522, 531, 534, 561, 564, 571, 573, 599, 604, 690, 704, 770, 771, 876, 887, 909, 910, 955, 966, 1005, 1014, 1015, 1020, 1051, 1071, 1085, 1087, 1121, 1131, 1181, 1181, 1194, 1214, 1232, 1254, 1278, 1279, 2796, 2799], "highest_longitudinal_frequency_at_gamma_cm-1": 2866, "frequencies_at_zone_boundary_cm-1": {"q = (0, 0, 1/2)": [33, 42, 54, 63, 68, 69, 90, 91, 93, 106, 106, 112, 120, 126, 129, 137, 142, 146, 149, 154, 158, 162, 171, 175, 176, 187, 188, 190, 203, 217, 219, 227, 241, 248, 251, 254, 278, 285, 308, 312, 331, 338, 343, 345, 373, 381, 382, 392, 420, 434, 477, 478, 487, 500, 510, 520, 532, 534, 534, 555, 559, 561, 577, 582, 599, 602, 694, 707, 768, 769, 878, 888, 918, 934, 956, 967, 1009, 1011, 1014, 1018, 1052, 1071, 1096, 1104, 1116, 1144, 1179, 1191, 1212, 1219, 1233, 1253, 1279, 1286, 2804, 2837], "q = (1/2, 1/2, 1/2)": [43, 59, 62, 63, 66, 72, 86, 99, 99, 102, 112, 116, 120, 129, 133, 136, 145, 149, 150, 157, 158, 166, 174, 180, 180, 183, 190, 194, 204, 205, 213, 226, 234, 234, 253, 260, 283, 288, 316, 317, 336, 342, 344, 346, 377, 381, 383, 393, 424, 427, 468, 477, 491, 499, 510, 518, 529, 529, 535, 536, 557, 562, 572, 581, 599, 601, 698, 707, 769, 774, 878, 889, 919, 923, 949, 966, 1008, 1010, 1017, 1024, 1066, 1077, 1102, 1109, 1125, 1128, 1181, 1184, 1199, 1210, 1235, 1274, 1275, 1285, 2805, 2820], "q = (0, 1/2, 0)": [45, 52, 55, 61, 67, 73, 77, 90, 93, 101, 103, 112, 117, 125, 129, 133, 140, 142, 146, 157, 162, 173, 174, 182, 187, 190, 192, 201, 206, 210, 221, 224, 234, 236, 244, 254, 281, 289, 308, 311, 332, 334, 342, 349, 372, 378, 382, 386, 427, 432, 477, 485, 496, 509, 511, 511, 520, 523, 536, 540, 561, 564, 570, 581, 598, 600, 701, 704, 771, 776, 877, 888, 909, 910, 957, 974, 1007, 1018, 1023, 1033, 1051, 1072, 1091, 1094, 1120, 1131, 1179, 1197, 1200, 1205, 1230, 1276, 1278, 1303, 2800, 2801], "q = (0, 1/2, 1/2)": [45, 50, 54, 62, 67, 76, 84, 91, 96, 100, 104, 105, 115, 119, 120, 136, 138, 147, 150, 158, 163, 171, 173, 176, 184, 185, 193, 195, 208, 211, 223, 231, 236, 243, 246, 253, 281, 282, 307, 311, 338, 340, 346, 347, 378, 378, 385, 390, 421, 434, 472, 482, 488, 506, 508, 518, 529, 532, 536, 539, 557, 559, 574, 577, 599, 601, 700, 708, 773, 774, 878, 890, 922, 924, 954, 967, 1006, 1013, 1020, 1026, 1051, 1071, 1091, 1107, 1122, 1126, 1180, 1190, 1204, 1208, 1234, 1270, 1282, 1295, 2807, 2824], "q = (1/2, 0, 1/2)": [51, 56, 65, 68, 69, 74, 89, 91, 102, 103, 108, 115, 124, 133, 134, 139, 144, 145, 151, 152, 163, 166, 168, 169, 182, 187, 187, 193, 204, 205, 219, 221, 228, 238, 256, 262, 285, 286, 315, 317, 335, 338, 342, 348, 374, 382, 385, 385, 420, 434, 467, 478, 487, 508, 509, 518, 526, 530, 536, 542, 560, 565, 576, 579, 598, 602, 692, 707, 767, 772, 879, 888, 922, 924, 949, 964, 1007, 1012, 1016, 1021, 1071, 1077, 1092, 1112, 1118, 1127, 1183, 1199, 1205, 1213, 1243, 1260, 1278, 1278, 2804, 2821], "q = (1/2, 0, 0)": [55, 55, 65, 65, 68, 70, 89, 94, 100, 106, 113, 115, 119, 122, 128, 135, 143, 146, 147, 156, 168, 170, 170, 179, 185, 189, 197, 201, 202, 206, 215, 220, 225, 225, 259, 262, 277, 289, 315, 317, 329, 333, 347, 347, 374, 376, 383, 385, 421, 431, 480, 481, 496, 505, 512, 512, 518, 529, 529, 536, 563, 564, 573, 577, 600, 602, 691, 702, 767, 777, 878, 887, 907, 913, 957, 967, 1003, 1015, 1022, 1022, 1077, 1080, 1089, 1096, 1119, 1130, 1182, 1187, 1207, 1217, 1237, 1263, 1280, 1290, 2799, 2802], "q = (1/2, 1/2, 0)": [58, 58, 61, 67, 73, 77, 90, 104, 104, 105, 108, 115, 117, 123, 123, 128, 135, 145, 146, 157, 164, 173, 178, 179, 181, 183, 199, 203, 204, 208, 219, 224, 224, 230, 249, 262, 283, 285, 315, 316, 336, 337, 342, 346, 374, 380, 384, 386, 425, 427, 476, 482, 505, 506, 511, 513, 517, 526, 528, 530, 562, 563, 571, 578, 599, 599, 698, 703, 769, 777, 877, 887, 907, 912, 960, 966, 1007, 1011, 1015, 1028, 1067, 1078, 1090, 1114, 1124, 1131, 1177, 1188, 1193, 1208, 1232, 1271, 1285, 1292, 2796, 2808]}, "dispersion_cm-1": {"(ζ, 0, 0)": {"ζ = 0": [0, 0, 0, 58, 61, 74, 87, 94, 100, 104, 106, 114, 120, 126, 133, 138, 139, "…", 1262, 1278, 1291, 2799, 2799], "ζ = 1/4*": [33, 36, 59, 62, 68, 76, 85, 94, 99, 106, 107, 111, 116, 124, 127, "…", 1263, 1279, 1290, 2798, 2801], "ζ = 1/2": [55, 55, 65, 65, 68, 70, 89, 95, 100, 106, 113, 115, 119, 122, 128, "…", 1263, 1280, 1290, 2799, 2802]}, "(0, ζ, 0)": {"ζ = 0": [0, 0, 0, 61, 66, 74, 87, 94, 102, 103, 106, 114, 119, 126, 133, 139, 139, "…", 1273, 1278, 1302, 2799, 2801], "ζ = 1/4*": [26, 31, 43, 61, 66, 71, 86, 93, 100, 103, 108, 112, 117, 121, 126, "…", 1274, 1278, 1302, 2799, 2801], "ζ = 1/2": [45, 52, 55, 61, 67, 73, 77, 90, 93, 101, 103, 111, 117, 125, 129, "…", 1276, 1277, 1303, 2800, 2801]}, "(0, 0, ζ)": {"ζ = 0": [0, 0, 0, 58, 61, 74, 87, 94, 102, 104, 106, 114, 124, 126, 133, 138, 139, "…", 1254, 1278, 1288, 2799, 2838], "ζ = 1/4*": [22, 28, 46, 56, 64, 73, 90, 95, 97, 102, 105, 112, 121, 126, 132, "…", 1254, 1278, 1287, 2801, 2838], "ζ = 1/2": [33, 42, 54, 63, 68, 69, 90, 91, 93, 106, 106, 112, 120, 126, 129, "…", 1253, 1279, 1286, 2804, 2837]}}, "density_of_states": {"bin_width_cm-1": 200, "percent_of_modes": [29, 21, 18, 5, 6, 13, 6, 0, 0, 0, 0, 0, 0, 0, 2]}, "mean_frequency_cm-1": 557, "mean_frequency_by_element_cm-1": {"K": 99, "Sm": 142, "H": 1569, "P": 641, "O": 517}, "debye_temperature_of_the_mean_frequency_K": 1068, "widest_gap_cm-1": 1493, "branch_groups": [{"branches": 36, "range_cm-1": [0, 269], "kinetic_energy_percent": {"O": 54, "K": 17, "Sm": 16, "P": 13}}, {"branches": 2, "range_cm-1": [277, 290], "kinetic_energy_percent": {"O": 85, "P": 12}}, {"branches": 2, "range_cm-1": [307, 319], "kinetic_energy_percent": {"O": 87, "P": 11}}, {"branches": 4, "range_cm-1": [326, 358], "kinetic_energy_percent": {"O": 89}}, {"branches": 4, "range_cm-1": [370, 394], "kinetic_energy_percent": {"O": 85, "P": 13}}, {"branches": 2, "range_cm-1": [419, 434], "kinetic_energy_percent": {"O": 91}}, {"branches": 14, "range_cm-1": [467, 589], "kinetic_energy_percent": {"O": 75, "P": 23}}, {"branches": 2, "range_cm-1": [598, 604], "kinetic_energy_percent": {"O": 72, "P": 27}}, {"branches": 2, "range_cm-1": [690, 708], "kinetic_energy_percent": {"O": 56, "P": 43}}, {"branches": 2, "range_cm-1": [766, 777], "kinetic_energy_percent": {"P": 53, "O": 46}}, {"branches": 2, "range_cm-1": [876, 890], "kinetic_energy_percent": {"H": 87, "O": 11}}, {"branches": 2, "range_cm-1": [907, 943], "kinetic_energy_percent": {"O": 75, "P": 18}}, {"branches": 2, "range_cm-1": [949, 976], "kinetic_energy_percent": {"O": 76, "P": 23}}, {"branches": 4, "range_cm-1": [1003, 1040], "kinetic_energy_percent": {"O": 84, "P": 16}}, {"branches": 6, "range_cm-1": [1051, 1144], "kinetic_energy_percent": {"O": 68, "P": 32}}, {"branches": 5, "range_cm-1": [1175, 1243], "kinetic_energy_percent": {"O": 54, "P": 43}}, {"branches": 3, "range_cm-1": [1253, 1303], "kinetic_energy_percent": {"H": 57, "O": 25, "P": 18}}, {"branches": 2, "range_cm-1": [2796, 2866], "kinetic_energy_percent": {"H": 93}}], "zero_point_energy_meV_per_atom": 103.5, "vibrational_free_energy_meV_per_atom": {"50 K": 103, "100 K": 102, "200 K": 93, "298 K": 78, "600 K": 2, "1000 K": -148}, "vibrational_entropy_J_per_K_mol_atoms": {"50 K": 1.6, "100 K": 5.1, "200 K": 11.8, "298 K": 17.4, "600 K": 30.2, "1000 K": 41.5}, "isochoric_heat_capacity_J_per_K_mol_atoms": {"50 K": 3.2, "100 K": 7.2, "200 K": 12.3, "298 K": 15.6, "600 K": 20.8, "1000 K": 23.0}, "isochoric_specific_heat_at_298_K_J_per_g_K": 0.563, "mean_on_site_force_constant_N_per_m": {"K": 27, "Sm": 236, "H": 190, "P": 1036, "O": 380}, "rms_displacement_along_one_axis_at_298_K_Å": {"K": 0.17, "Sm": 0.08, "H": 0.163, "P": 0.085, "O": 0.11}, "rms_displacement_along_one_axis_at_0_K_Å": {"K": 0.071, "Sm": 0.033, "H": 0.127, "P": 0.042, "O": 0.061}, "rms_displacement_by_axis_at_298_K_Å": {"K": {"a": 0.137, "b": 0.225, "c": 0.147}, "Sm": {"a": 0.069, "b": 0.081, "c": 0.084}, "H": {"a": 0.171, "b": 0.182, "c": 0.121}, "P": {"a": 0.081, "b": 0.086, "c": 0.082}, "O": {"a": 0.108, "b": 0.112, "c": 0.108}}}, "structure": {"cell": {"a": 6.961, "b": 7.729, "c": 8.563, "alpha": 73.49, "beta": 73.52, "gamma": 82.51}, "sites": [["K", "2i", 0.2076, 0.2181, 0.038], ["Sm", "2i", 0.2253, 0.1292, 0.5117], ["H", "2i", 0.3137, 0.6974, 0.0792], ["P", "2i", 0.1467, 0.5385, 0.639], ["P", "2i", 0.3286, 0.7291, 0.8152], ["P", "2i", 0.3296, 0.8082, 0.3412], ["O", "2i", 0.0421, 0.3455, 0.3358], ["O", "2i", 0.1348, 0.9277, 0.3699], ["O", "2i", 0.1345, 0.3387, 0.6759], ["O", "2i", 0.1938, 0.891, 0.7622], ["O", "2i", 0.2571, 0.6415, 0.009], ["O", "2i", 0.278, 0.6024, 0.4489], ["O", "2i", 0.2831, 0.564, 0.7514], ["O", "2i", 0.4173, 0.8003, 0.1626], ["O", "2i", 0.4498, 0.2475, 0.2427], ["O", "2i", 0.4644, 0.869, 0.426]], "relaxed_in": "r²SCAN", "starting_structure": "a calculated one from the Materials Project"}, "ground_state": {"method": "r²SCAN", "program": "our DFT code", "energy_above_hull_meV_per_atom": 0, "magnetic_order_without_4f_moments": "none"}, "notes_on_the_results": {"notes": ["The zone's boundary is listed only where a wave doubles the cell. The softest mode there has 40% of its kinetic energy on Sm, 37% on O and 22% on P."]}, "run_times": {"this_property": ["Our DFT code, r²SCAN single point, 433 runs: from 9 s (32 atoms, 32 k-points) to 64 s (64 atoms, 16 k-points) on 16 vCPUs, summing to 3.1 h.", "Our DFT code, r²SCAN DFPT permittivity and Born charges with their ground state (32 atoms, 24 k-points): 2.0 min on 16 vCPUs (AMD EPYC).", "phonopy, phonon spectrum and thermal properties from given force constants (32 atoms): 45 s on 4 vCPUs (Intel Xeon).", "phonopy, phonon density of states from given force constants (32 atoms): 14 s on 4 vCPUs (Intel Xeon).", "phonopy, phonon dispersion from given force constants (32 atoms): 2 s on 4 vCPUs (Intel Xeon).", "Together these used 50 vCPU-hours."]}}